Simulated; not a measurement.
{"material": "amorphous Si₈₀Ca₂₀ oxide", "family": "silicate glasses and oxynitrides", "design": {"base": "Si", "second": "Ca", "second_percent": 20, "third": null, "third_percent": 0, "fourth": null, "fourth_percent": 0, "nitrogen": 0}, "nominal_atomic_percent": {"Ca": 7.14, "O": 64.29, "Si": 28.57}, "method": "The learned potential PET-MAD-S 1.6 cooled 6 melts of about 98 atoms (starting temperature 3800 to 4400 K) at 83 to 96 K/ps, with its pressure corrected to DFT's, to 45% of their starting temperature, and then to 300 K in a few ps. r²SCAN+rVV10 then relaxed each glass's atoms and volume at 0 K. Springs kept the hot anions from pairing. So fast a quench leaves more disorder than a real glass has, and the composition may really crystallise or unmix. VASP then calculated the cells in r²SCAN+rVV10 at one k-point, without spin. A cell counts as relaxed if no force is over 0.15 eV/Å. A learned potential proposes how the ions follow a strain or a field, and directions in which it slides are pinned. That can leave one cell's modulus a fifth too high. The moduli are Voigt's averages, an upper bound. Neighbours are counted within 1.32 times the cation's usual distance to its three nearest anions, and their means are over the cations. The mean bond length averages each kind of bond's median. The formation energy is from the elements' crystals and molecules, whose runs had their own cutoff and k-meshes, with no correction. The electrons' responses are plain r²SCAN's. The spectrum is of independent electrons on a finer mesh, with the empty bands raised by HSE06's shift. Tauc's line is fitted where α is 30,000 to 200,000 per cm, and no gap is given where it ends well below the cells' lowest transitions. The index is at 633 nm, from ε∞ in a finite field, with that spectrum's dispersion.", "check_against_measurements": {"summary": "Against measurements on dense films and bulk glasses of oxides and oxynitrides, this method's mean error, and its root-mean-square error in a change, were: density 1% low and 5% (45 cases); Young's modulus 18% low and 21% (29 cases); index 1% high and 3% (34 cases); dielectric constant κ 3% low and 37% (76 cases); Tauc gap 13% low and 23% (31 cases, and 1 with no value). Over amorphous materials of all sorts, they were 1% high and 2% for 50 bond lengths, and 1% high and 13% for 53 coordination numbers. No formation energy or thermal conductivity was compared.", "properties": {"density": {"bar": "met", "least_change_taken_as_resolved": "12%"}, "Young's modulus": {"bar": "missed, with an error in a change of 21% (23% among films), against a bar of 11% and 64% for predicting no change", "least_change_taken_as_resolved": "26%"}, "refractive index": {"bar": "missed, with an error in a change of 4.1% among films, against a bar of 3.5% and 19% for predicting no change", "least_change_taken_as_resolved": "7%"}, "dielectric constant κ": {"bar": "missed, with an error in a change of 37% (45% among films), against a bar of 15% and 90% for predicting no change", "least_change_taken_as_resolved": "57%"}, "Tauc gap": {"bar": "missed, with an error in a change of 23%, against a bar of 9% and 39% for predicting no change", "least_change_taken_as_resolved": "26%"}, "mean bond length": {"bar": "missed, with an error in a change of 2.7% among films, against a bar of 2% and 22% for predicting no change", "least_change_taken_as_resolved": "4%"}, "mean coordination number": {"bar": "missed, with an error in a change of 13% (15% among films), against a bar of 10% and 69% for predicting no change", "least_change_taken_as_resolved": "17%"}}}, "density_g_per_cm3": {"mean": 2.429, "standard_error": 0.031, "cells": 6}, "youngs_modulus_gpa": {"mean": 61.334, "standard_error": 1.737, "cells": 6}, "refractive_index": {"mean": 1.528, "standard_error": 0.006, "cells": 4}, "static_dielectric_constant": {"mean": 5.587, "standard_error": 0.116, "cells": 4}, "tauc_gap_ev": {"mean": 6.842, "standard_error": 0.071, "cells": 4}, "mean_coordination": {"mean": 4.379, "standard_error": 0.032, "cells": 6}, "mean_bond_length_angstrom": {"mean": 1.832, "standard_error": 0.007, "cells": 6}, "formation_energy_ev_per_atom": {"mean": -3.042, "standard_error": 0.005, "cells": 6}, "reuss_lower_bound_on_youngs_modulus_gpa": 55.675, "neighbours": {"Ca": {"O": {"number": 5.833, "median_distance_angstrom": 2.403}}, "O": {"Ca": {"number": 0.645, "median_distance_angstrom": 2.403}, "Si": {"number": 1.787, "median_distance_angstrom": 1.625}}, "Si": {"O": {"number": 4.018, "median_distance_angstrom": 1.625}}}, "spectrum": {"note": "Near and below the gap it includes the defect states that so fast a quench leaves.", "photon_energy_ev": [5.8, 6.3, 6.8, 7.3, 7.8, 8.3, 8.8, 9.3, 9.8], "epsilon_2": [0.003, 0.014, 0.047, 0.098, 0.19, 0.376, 0.643, 1.027, 1.355]}, "notes_on_the_results": {"remarks": ["HSE06's highest filled and lowest empty levels at Γ, which may be a defect's, lie 5.80, 5.98, 5.70, 5.23 eV apart in the cells. It puts the six levels on each side of the gap 1.16 eV further apart, on average, than r²SCAN does.", "Tauc's line is fitted to the cells' mean r²SCAN spectrum of independent electrons, raised by that much, where α is 30,000 to 200,000 cm⁻¹. α first reaches 10,000 cm⁻¹ at 6.85 eV and 100,000 cm⁻¹ at 8.45 eV.", "The cells' own indices are 1.529, 1.515, 1.522, 1.543, and those cells' mean density is 2.436 g/cm³."]}, "run_times": ["melt and quench on the learned potential PET-MAD-S 1.6 (with VASP's single points, to correct its pressure), 6 runs (98 to 101 atoms): 5,686 to 7,205 s each on 4 vCPUs (AMD EPYC, Intel Xeon).", "r²SCAN+rVV10 relaxation in VASP, 6 runs (98 to 101 atoms): 302 to 748 s each on 16 vCPUs (AMD EPYC).", "r²SCAN response to a field in VASP, 4 runs (98 to 101 atoms): 1,607 to 2,098 s each on 16 vCPUs (AMD EPYC).", "r²SCAN+rVV10 force constants in VASP, 4 runs (98 to 101 atoms): 427 to 786 s each on 16 vCPUs (AMD EPYC, Intel Xeon).", "r²SCAN+rVV10 elastic constants in VASP, 6 runs (98 to 101 atoms): 879 to 1,283 s each on 16 vCPUs (AMD EPYC).", "HSE06 levels in VASP, 4 runs (98 to 101 atoms): 135 to 197 s each on 16 vCPUs (AMD EPYC, Intel Xeon).", "r²SCAN optical spectrum in VASP, 4 runs (98 to 101 atoms): 408 to 757 s each on 16 vCPUs (AMD EPYC, Intel Xeon).", "r²SCAN response to a field in VASP (again, by damped steps, as the Born charges had missed their sum rule) (98 atoms): 1,934 s on 16 vCPUs (AMD EPYC)."]}